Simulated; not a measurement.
{"defect": "interstitial H", "place": "0.9 Å into the amorphous GeO₂ from interface 2, Ge(110) under GeO₂", "stack": "GeO₂ on Ge(110)", "series": ["interstitial H in a stack of GeO₂ on Ge(110), by its depth at interface 2, Ge(110) under GeO₂"], "model": "The clean cell has 202 atoms and is 11.4 × 12.0 Å in the plane. It repeats 16 Å of Ge and 12 Å of amorphous GeO₂, with no vacuum. In the plane the Ge has r²SCAN's lattice constant (a = 5.677 Å). The film is one small, fully bonded network of about 3.7 g/cm³, which stands in for the glass. The channel's atoms with one, two and three bonds to O number 10, 0 and 1 at interface 1, and 10, 0 and 1 at interface 2. The cell is one of 48 networks that were annealed by switching bonds under a model of springs, with four H atoms on chosen sorts of site. The learned potential PET-MAD relaxed the lowest, and r²SCAN chose among eight for a low energy, a clean gap, a small field in the channel and a usual density. The cell was aged until 47 anneals and pushes with PET-MAD proposed nothing that r²SCAN put 0.01 eV lower. r²SCAN then relaxed its atoms and its period. A real interface has many local structures, and this is only one.", "method": "Plane-wave PAW DFT in our DFT code, with waves that fade out about a cutoff of 510 eV and end at 561, the one k-point (¼, ¼, ¼) and 0.01 eV of Gaussian smearing. The meta-GGA r²SCAN and the screened hybrid HSE06 each relaxed all the atoms, at a fixed lattice. The learned potential PET-MAD, which knows no charge, relaxed 78 starts near this site and proposed 24 forms. Rough neutral single points, and then the relaxed states' orbitals, suggested which charges could be stable with the Fermi level between about -1.6 and 1.8 eV on HSE06's scale below. No charge past ±4 was tried, nor past ±2 in a cell that differs from the clean one only by an O atom or an added H. r²SCAN relaxed the likeliest forms, and some that were built by rule, with the charge +1, 0 or −1. In each charge that it held, it also relaxed any new form among the lowest two that another learned potential found from those forms and 32 or more distortions. That search had two rounds, whose starts and forms are counted together, repeats included. The second had more and other distortions, and handed up to twice as many forms to r²SCAN. HSE06 relaxed the lowest of them and further starts, with the charge +1, 0 or −1. Each charge's lowest state was then solved again, in every functional, with a free spin and a search for lower electronic states. A charge counts only if it stays at the defect. Its periodic images are removed by this study's own solution of Komsa and Pasquarello's model, with a Gaussian charge and a fitted dipole between layers of calculated permittivity, lined up at the far atoms. As a check, HSE06 relaxed each state again in a cell of twice the area, without that search. A layer's band edges are calculated apart, in the same functional on a k-mesh, and lined up by the potential at its inner atoms. They are the bulk material's, and lack a thin layer's confinement, though a monolayer's are those of the lone sheet. A crystal's have r²SCAN's shift from spin–orbit coupling, which nothing else has, and a glass's lie in the tails of its bands. No energy has vibrations or temperature.", "known_errors": "Against 10 measured levels of dangling bonds at Si and SiC under SiO₂, HSE06 was 0.58 eV off on average (28% of the gap). That failed our check, as it did no better between like cases than predicting no change. On Si its +1/0 levels were on average 0.31 eV too low (28%), and its 0/−1 levels 0.13 eV too high (12%). On SiC those of a C adatom over a second-layer C, which may not be the measured centre, were 2.01 eV too high (62%). Against 46 measured levels of main-group defects in bulk crystals, placed in the middle of such stacks' channels, HSE06 gave a value for 43, and was 0.13 eV off on average (7% of the gap). That missed our marks, but beat predicting no change between like cases. Against 24 measured levels of transition metals placed likewise, HSE06 was 0.18 eV off on average (13% of the gap). That passed our check. Against 9 measured levels in insulators, which are less surely assigned, HSE06 gave a value for 7, and was 0.54 eV off on average (8% of the insulator's calculated gap), mostly too low. That missed our marks, but beat predicting no change between like cases. Against 36 measured valence offsets at insulators, HSE06 was 0.73 eV off on average (36% of their size), mostly too low. That missed our marks, but beat predicting no change between like cases. HSE06's isotropic hyperfine couplings were a median of 22% from 9 measured ones. That missed our marks, but beat predicting no change between like cases. This stack's HSE06 barrier for holes from Ge into amorphous GeO₂, as a mean over its interfaces, is 0.70 eV (17%) under the median of 3 laboratories' measurements, which span 0.9 eV. A 4×4 k-mesh moved r²SCAN's formation energies of seven defects by up to 0.03 eV (about 1%) in a stack on Si that is 12 Å wide, and a Si vacancy's by 0.18 eV (about 5%) in one of 11 Å. The search for forms had one round unless the method says two, and it can miss a lower one, above all in a glass. After one round, a harder search put some charge over 0.1 eV lower in r²SCAN in 18 of 70 random defects, by 0.55 eV on average (19% of those formation energies) and up to 1.3. After two, a third round did so in 8 of 50 others, by 0.47 eV on average (23% of those formation energies) and up to 1.0. A state with fewer than two unpaired electrons had our DFT code's light search for lower electronic states, and its standard one lowered none of 180 such states. In 139 defects, VASP's r²SCAN levels on the same structures differed by 0.02 eV on average (0.8% of the first layer's HSE06 gap).", "notes": ["In HSE06 these atoms have left their sites in the clean stack, by up to 1.6 Å: in charge −1, O163 and O197. The energies and levels of such a charge include that rearrangement.", "In HSE06's charge 0 and −1 the H is no atom or hydride, but still a proton on an anion, and each electron beyond charge +1 lies on the stack's own atoms beside it.", "The defect may have further levels in its own layer's wider gap, since a charge whose orbital lies in the bands of Ge can't be kept on it here.", "At a level outside the gap of Ge, one of the two charges would in time give its carrier to those bands. It stays at the defect here, since this thin cell's gap is wider or its own atoms hold it."], "conventions": "Edges, levels and orbitals count from each functional's own valence edge of Ge, where that layer comes nearest to the defect. A formation energy has the Fermi level there, and exchanges atoms with H₂ molecules. Atoms keep their numbers in the clean stack. The near atoms' places count from the defect's centre, with z across the layers. Each is at its periodic image nearest that, so a bond may cross the cell's edge. An IAO charge is an atom's charge in our DFT code's intrinsic atomic orbitals. A distortion includes any shift of whole layers against each other, which so small a cell can exaggerate.", "band_edges_eV": {"HSE06": {"Ge": {"valence": 0.0, "conduction": 0.67}, "amorphous GeO₂": {"valence": -3.39, "conduction": 1.79}}, "HISS": {"Ge": {"valence": 0.0, "conduction": 0.93}, "amorphous GeO₂": {"valence": -3.9, "conduction": 2.38}}, "TASK": {"Ge": {"valence": 0.0, "conduction": 0.73}, "amorphous GeO₂": {"valence": -2.98, "conduction": 2.26}}, "r²SCAN": {"Ge": {"valence": 0.0, "conduction": 0.26}, "amorphous GeO₂": {"valence": -2.73, "conduction": 1.21}}, "G₀W₀ from HSE06, in the bulk crystal, on HSE06's scale, with no like correction to the defect's levels": {"known_error": "G₀W₀'s edges aren't shown to be better than the hybrids'.", "Ge": {"valence": -0.51, "conduction": 0.27}}}, "lowest held charges as the Fermi level rises through the gap of Ge": {"HSE06": ["+1", "−1"], "HISS": ["+1", "−1"], "TASK": ["+1", "−1"], "r²SCAN": ["+1"]}, "charge_transition_levels": [{"charges": "+1/0", "eV": {"HSE06": 0.79, "HISS": 0.92, "TASK": 0.61, "r²SCAN": 0.54}, "against Ge": {"over the conduction edge": ["HSE06", "r²SCAN"], "in the gap": ["HISS", "TASK"]}, "in_HSE06": {"both_charges_can_be_the_lowest": false, "mass_weighted_distortion_angstrom_root_u": 5.7, "that without the shift of the whole Ge against the rest": 5.2, "note": "The two charges differ in their bonds, so the distortion and any relaxation energy include that rebonding, which may have a barrier.", "from the edges of Ge, eV": {"over_valence": 0.79, "under_conduction": -0.12}, "from the edges of amorphous GeO₂, eV": {"over_valence": 4.18, "under_conduction": 1.01}, "at the fixed atoms of charge 0": {"vertical_level_eV": 0.22, "relaxation_energy_eV": 0.57}, "eV in a cell of twice the area": 0.78}}, {"charges": "+1/−1", "eV": {"HSE06": 0.58, "HISS": 0.74, "TASK": 0.35, "r²SCAN": 0.36}, "against Ge": {"in the gap": ["HSE06", "HISS", "TASK"], "over the conduction edge": ["r²SCAN"]}, "in_HSE06": {"both_charges_can_be_the_lowest": true, "mass_weighted_distortion_angstrom_root_u": 16.3, "note": "The two charges differ in their bonds, so the distortion and any relaxation energy include that rebonding, which may have a barrier.", "from the edges of Ge, eV": {"over_valence": 0.58, "under_conduction": 0.09}, "from the edges of amorphous GeO₂, eV": {"over_valence": 3.97, "under_conduction": 1.22}, "eV in a cell of twice the area": 0.57}}, {"charges": "0/−1", "eV": {"HSE06": 0.37, "HISS": 0.56, "TASK": 0.09, "r²SCAN": 0.19}, "against Ge": {"in the gap": ["HSE06", "HISS", "TASK", "r²SCAN"]}, "in_HSE06": {"both_charges_can_be_the_lowest": false, "mass_weighted_distortion_angstrom_root_u": 13.8, "from the edges of Ge, eV": {"over_valence": 0.37, "under_conduction": 0.29}, "from the edges of amorphous GeO₂, eV": {"over_valence": 3.76, "under_conduction": 1.42}, "eV in a cell of twice the area": 0.36}}], "U = E(q+1) + E(q−1) − 2E(q), in eV, by q": {"0": {"HSE06": -0.41, "HISS": -0.36, "TASK": -0.52, "r²SCAN": -0.36}}, "charge_states": [{"charge": "+1", "formation_energy_eV": {"HSE06": -0.19, "HISS": -0.3, "r²SCAN": 0.05}, "in_HSE06": {"net_spin_moment_mu_B": 0, "atoms": [{"atom": "H203", "bonds_angstrom": {"O163": 0.998}, "iao_charge": 0.39}], "new_bonds_angstrom": {"O163–H203": 1.0}, "largest_move_of_a_host_atom_angstrom": {"within 5 Å": 0.27, "beyond": 0.1}, "included_correction_for_periodic_images_eV": 0.1, "near_atoms_angstrom": {"H203": [-0.1, -0.66, 0.16], "O163": [-1.02, -0.3, 0.0], "O147": [1.4, 1.35, 0.48], "O156": [1.26, -1.71, 0.34], "Ge116": [-1.26, 0.45, -1.7], "O176": [0.26, 1.19, -2.05], "Ge3": [-1.95, -0.24, 1.77], "Ge106": [1.64, 1.8, -1.17], "H100": [-0.43, -2.59, -1.54], "Ge99": [1.03, -2.64, -1.15], "O185": [-2.57, 1.55, -1.45], "O197": [-1.49, -0.8, -2.88], "Ge2": [2.62, 1.66, 1.76], "Ge6": [2.34, -2.17, 1.76], "Ge14": [-0.39, -0.22, 3.69], "O146": [2.02, -1.99, -2.45], "O154": [3.12, 1.08, -1.77]}}, "change of HSE06's formation energy in a cell of twice the area, eV": 0.01, "higher_forms_without_the_electronic_search": {"r²SCAN": [{"eV_higher": 0.21, "net_spin_moment_mu_B": 0, "new_bonds_angstrom": {"O164–H203": 1.0}}, {"eV_higher": 0.78, "net_spin_moment_mu_B": 0, "new_bonds_angstrom": {"Ge7–O166": 1.83, "Ge18–H203": 1.55, "Ge108–O170": 1.89}, "broken_bonds_angstrom": {"Ge7–Ge18": 3.91, "Ge108–O166": 2.68}}, {"eV_higher": 1.19, "net_spin_moment_mu_B": 0, "new_bonds_angstrom": {"Ge1–H203": 1.65, "Ge7–H203": 1.66}, "broken_bonds_angstrom": {"Ge1–Ge7": 3.31}}]}}, {"charge": "0", "formation_energy_eV": {"HSE06": 0.6, "HISS": 0.62, "r²SCAN": 0.59}, "in_HSE06": {"net_spin_moment_mu_B": 1, "atoms": [{"atom": "H203", "bonds_angstrom": {"O163": 0.975}, "iao_charge": 0.39}, {"atom": "Ge3", "bonds_angstrom": {"Ge4": 2.418, "Ge14": 2.419, "Ge1": 2.428}, "bond_angles_degrees": [107.6, 110.6, 112.8], "iao_charge": 0.06, "iao_charge_in_the_clean_stack": 0.49}, {"atom": "O163", "bonds_angstrom": {"H203": 0.975, "Ge116": 1.767}, "bond_angles_degrees": [111.2], "iao_charge": -0.78, "iao_charge_in_the_clean_stack": -0.82}], "new_bonds_angstrom": {"O163–H203": 0.98}, "broken_bonds_angstrom": {"Ge3–O163": 2.46}, "largest_move_of_a_host_atom_angstrom": {"within 5 Å": 0.46, "beyond": 0.16}, "hirshfeld_spins": {"Ge3": 0.41, "O163": 0.08, "Ge14": 0.06}, "hyperfine_couplings_MHz": [{"atom": "Ge3", "isotope": "Ge-73", "isotropic": -243.1, "principal_values": [-284.2, -222.9, -222.2]}, {"atom": "O163", "isotope": "O-17", "isotropic": -129.4, "principal_values": [-148.8, -119.7, -119.6]}, {"atom": "Ge29", "isotope": "Ge-73", "isotropic": -37.4, "principal_values": [-41.4, -35.8, -34.8]}, {"atom": "Ge14", "isotope": "Ge-73", "isotropic": -16.1, "principal_values": [-19.6, -15.1, -13.7]}], "localised_orbitals": [{"eV": 0.23, "spin": "up", "filling": 1.0, "share_on_the_near_atoms": 0.51, "largest_shares": {"Ge3": 0.32, "O163": 0.07, "Ge14": 0.06, "Ge29": 0.05}}], "included_correction_for_periodic_images_eV": 0.0, "near_atoms_angstrom": {"H203": [0.0, 0.0, 0.0], "O163": [-0.86, -0.28, -0.37], "O147": [1.36, 1.32, 0.38], "O156": [1.43, -1.73, 0.36], "Ge116": [-1.2, 0.53, -1.9], "Ge3": [-1.88, -0.29, 1.86], "O176": [0.27, 1.41, -2.25], "Ge106": [1.64, 1.84, -1.26], "Ge99": [1.0, -2.59, -1.09], "H100": [-0.47, -2.59, -1.44], "O185": [-2.59, 1.56, -1.67], "Ge2": [2.55, 1.59, 1.72], "O197": [-1.46, -0.71, -3.06], "O146": [1.91, -1.94, -2.45], "Ge6": [2.38, -2.24, 1.8], "O154": [3.12, 1.09, -1.81], "Ge14": [-0.43, -0.26, 3.8], "Ge1": [-3.3, 1.68, 1.83], "Ge4": [-3.32, -2.23, 1.8]}}, "change of HSE06's formation energy in a cell of twice the area, eV": 0.0, "higher_forms_without_the_electronic_search": {"r²SCAN": [{"eV_higher": 0.3, "net_spin_moment_mu_B": 1, "new_bonds_angstrom": {"O164–H203": 0.99}}, {"eV_higher": 0.38, "net_spin_moment_mu_B": 1, "new_bonds_angstrom": {"O163–H203": 0.98}, "broken_bonds_angstrom": {"Ge116–O163": 2.47}}, {"eV_higher": 0.41, "net_spin_moment_mu_B": 1, "new_bonds_angstrom": {"O163–H203": 0.97}, "broken_bonds_angstrom": {"Ge116–O163": 3.44}}, {"eV_higher": 0.77, "net_spin_moment_mu_B": 1, "new_bonds_angstrom": {"Ge7–H203": 1.54}, "broken_bonds_angstrom": {"Ge7–Ge9": 3.04}}]}}, {"charge": "−1", "formation_energy_eV": {"HSE06": 0.97, "HISS": 1.18, "r²SCAN": 0.78}, "in_HSE06": {"net_spin_moment_mu_B": 0, "atoms": [{"atom": "H203", "bonds_angstrom": {"O163": 0.976}, "iao_charge": 0.34}, {"atom": "Ge3", "bonds_angstrom": {"Ge14": 2.452, "Ge1": 2.465, "Ge4": 2.476}, "bond_angles_degrees": [95.8, 100.7, 101.6], "iao_charge": -0.19, "iao_charge_in_the_clean_stack": 0.49}, {"atom": "O163", "bonds_angstrom": {"H203": 0.976, "Ge116": 1.733}, "bond_angles_degrees": [109.7], "iao_charge": -0.8, "iao_charge_in_the_clean_stack": -0.82}], "new_bonds_angstrom": {"O163–H203": 0.98}, "broken_bonds_angstrom": {"Ge3–O163": 3.18}, "largest_move_of_a_host_atom_angstrom": {"within 5 Å": 1.62, "beyond": 1.32}, "included_correction_for_periodic_images_eV": 0.04, "near_atoms_angstrom": {"H203": [-1.24, -0.85, -0.58], "O147": [1.36, 1.37, 0.5], "O163": [-1.24, -0.93, -1.55], "Ge3": [-1.59, -0.25, 1.54], "O156": [1.35, -1.82, 0.45], "O176": [0.15, 1.5, -2.08], "Ge106": [1.57, 1.82, -1.16], "Ge116": [-1.35, 0.64, -2.28], "Ge99": [1.09, -2.74, -1.01], "H100": [-0.32, -2.91, -1.49], "Ge2": [2.57, 1.61, 1.8], "O185": [-2.68, 1.6, -1.68], "O154": [3.0, 1.03, -1.81], "O146": [2.09, -2.05, -2.28], "Ge6": [2.36, -2.24, 1.87], "Ge14": [-0.48, -0.24, 3.72], "Ge1": [-3.22, 1.57, 1.84], "Ge4": [-3.22, -2.09, 1.81], "O197": [-1.46, 0.34, -3.99]}}, "change of HSE06's formation energy in a cell of twice the area, eV": -0.01, "higher_forms_without_the_electronic_search": {"r²SCAN": [{"eV_higher": 0.37, "net_spin_moment_mu_B": 0, "new_bonds_angstrom": {"Ge108–O185": 1.92, "Ge111–O166": 2.05, "O163–H203": 0.98}, "broken_bonds_angstrom": {"Ge116–O163": 2.79}}, {"eV_higher": 0.48, "net_spin_moment_mu_B": 0, "new_bonds_angstrom": {"Ge7–H203": 1.56}}, {"eV_higher": 0.65, "net_spin_moment_mu_B": 0, "new_bonds_angstrom": {"O164–H203": 0.99}, "broken_bonds_angstrom": {"Ge7–O164": 2.96}}, {"eV_higher": 0.68, "net_spin_moment_mu_B": 0, "new_bonds_angstrom": {"Ge3–H203": 1.52, "Ge99–O163": 1.93}, "broken_bonds_angstrom": {"Ge3–O163": 3.34}}, {"eV_higher": 0.71, "net_spin_moment_mu_B": 0, "new_bonds_angstrom": {"Ge18–H203": 1.55}, "broken_bonds_angstrom": {"Ge18–Ge30": 3.1}}, {"eV_higher": 0.89, "net_spin_moment_mu_B": 0, "new_bonds_angstrom": {"Ge18–H203": 1.67}}, {"eV_higher": 0.95, "net_spin_moment_mu_B": 0, "new_bonds_angstrom": {"Ge14–H203": 1.69}}, {"eV_higher": 0.98, "net_spin_moment_mu_B": 0, "new_bonds_angstrom": {"Ge24–H203": 1.6}, "broken_bonds_angstrom": {"Ge24–Ge34": 2.99}}]}}], "agreement_of_the_functionals": {"formation_energies_of_one_sign": "2 of 3"}, "run_times": ["r²SCAN relaxation in our DFT code (202 atoms): 109 s on 16 vCPUs (AMD EPYC).", "search of the defect's forms with the learned potential PET-MAD, 2 runs (203 atoms): 212 to 330 s each on 16 vCPUs (Intel Xeon).", "r²SCAN single point with a search for lower states in our DFT code (202 atoms): 102 s on 32 vCPUs (AMD EPYC).", "r²SCAN rough single points on the proposed forms in our DFT code, 4 runs (203 atoms): 170 to 202 s each on 16 vCPUs (AMD EPYC 9755, Intel Xeon 6975P-C).", "r²SCAN relaxation in our DFT code, 37 runs (202 to 203 atoms): 12 to 29 s each on one H100.", "relaxations with a learned potential, and not DFT, 6 runs (203 atoms): 6 to 15 s each on one shared H100.", "r²SCAN single point with a search for lower states in our DFT code, 3 runs (203 atoms): 13 to 16 s each on one H100.", "HSE06 relaxation in our DFT code (202 atoms): 318 s on 32 vCPUs (AMD EPYC).", "HSE06 single point with a search for lower states in our DFT code (202 atoms): 50 s on one H200.", "HSE06 relaxation in our DFT code, 6 runs (203 to 405 atoms): 18 to 116 s each on one H100.", "HSE06 single point with a search for lower states in our DFT code, 4 runs (203 atoms): 45 to 49 s each on one H100.", "HISS single point with a search for lower states in our DFT code, 3 runs (203 atoms): 59 to 61 s each on one H100.", "HISS single point with a search for lower states in our DFT code (202 atoms): 68 s on one H200.", "TASK single point with a search for lower states in our DFT code, 3 runs (203 atoms): 13 to 17 s each on one H100.", "TASK single point with a search for lower states in our DFT code (202 atoms): 105 s on 32 vCPUs (AMD EPYC).", "HSE06 relaxation in our DFT code (404 atoms): 1,584 s on 60 vCPUs (AMD EPYC)."]}